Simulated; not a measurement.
{"material": "amorphous SiO₂/largely crystalline HfO₂ with an oxide layer of Sr, at 10.9×10¹⁴ cations/cm²", "family": "thinner and thicker dipole layers between amorphous silica and largely crystalline hafnia", "design": {"dopant": "Sr", "codopant": null, "share": 50, "cations": 12}, "added_cations_1e14_per_cm2": {"Sr": 10.88}, "method": "Learned potentials made this structure. NEP89 quenched the two films, and PET-MAD relaxed them, and then, with every mass set to 25 u, melted the middle of the stack at 5000 K, held it at 3200 K for 4.5 ps, cooled it to 1400 K in 9 ps and then to 100 K, and relaxed it. r²SCAN at 500 eV (PAW, Γ point, dipole correction) then relaxed it for up to 12 steps, towards 0.12 eV/Å. Atoms tagged 0 stayed where the potentials put them, and those tagged 2 moved as one body. The undoped stacks' and crystalline oxides' values were calculated beforehand in the DFT code, with the same PAW files. A threshold shift is the vacuum step of a blank, which is the same stack with a layer of HfO₂, less this stack's. The blank's layer has as many cations as this one. What HSE06 adds to the blank is taken from a blank with eight. No cell was tested for whether bonds still join the silica to the hafnia.", "check_against_measurements": "At this dose the method failed its check. With La, Al and Y, mean shifts from the blank were 0.37 V off, where predicting no shift gives 0.29, though the three came out in the measured order. From the stack with no layer, which wasn't the check's zero, they were 0.20 V off. The measured values were interpolated or scaled from other doses, and the other elements and quantities are unchecked at this one. Measured with Sr alone, in other stacks: the most negative of five caps of unknown dose (Kirsch et al., Applied Physics Letters, 2008), whose shifts were 0.25 to 0.6 V in size (Sivasubramani et al., VLSI Symposium 2007).", "limits": "There is no silicon channel, gate metal or fixed charge, and the layer was put at the interface by hand. The potentials have no explicit long-range electrostatics. PET-MAD's energies favour large dipoles more than r²SCAN's do, so it probably exaggerates differences between layers. The slab's free faces can set its gap. The melt's height is fixed by an assumed volume for each oxide, which the added thickness mostly repeats.", "note": "This is one small glass. Its step scatters from glass to glass by 0.6 to 1.2 V, depending on the layer, so only the mean of many is a prediction. A state's shares are as the DFT code divides it among the atoms, and another division would give other shares.", "zero_of_the_shifts": "The blank only adds HfO₂ to HfO₂, which should shift nothing, yet its vacuum step lies 0.41 ± 0.05 V from that of the stack with no layer, for an unknown cause. So the zero of these shifts is unsure by about that much, and those from the blank were mostly more negative than the measured ones.", "threshold_shift_of_all_cells_V": {"mean": -1.608, "standard_error": 0.092, "cells": 128, "mean_from_the_stack_with_no_layer": -1.198}, "r2SCAN": {"vacuum_step_hafnia_less_silica_eV": -0.072, "slab_gap_eV": 3.589, "highest_filled_state_shares": {"Si": 0.01, "O": 0.95, "Hf": 0.02, "Sr": 0.02}, "lowest_empty_state_shares": {"Si": 0.3, "O": 0.61, "Hf": 0.0, "Sr": 0.09}, "threshold_shift_V": -1.857, "largest_force_left_eV_per_angstrom": 0.113, "dopants": {"Sr": {"effective_coordination_number": 5.33, "oxygen_bond_angstrom": 2.525, "share_of_its_oxygens_on_Si": 0.66, "share_of_its_oxygens_on_Hf": 0.39}}, "Si_O_Si_bridges": 38, "oxygens_on_one_Si": 19, "O_O_bonds": 0}, "structure_from_the_learned_potentials": {"cell_angstrom": [10.5, 10.5, 31.0], "elements": "Si Si O O Si O O Si O Si Si Si O O O O Si Si O O O O Si O O O O O Si O Si O O O O O Si O Si O Si O O O O O O O O O Si O Si Si Si Si O Si O O O O O Si Si O O O O O O Si O Hf O Hf O O O O O O O O O Hf O Hf Hf O O O O O O Hf Hf O Hf Hf O O O O O O Hf Hf O Hf Hf Hf O O Hf O Hf O O Hf O Hf O O Hf Hf O Hf O O O O O O Hf O O O O Hf O Hf O O Sr Sr O O Sr Sr O Sr Sr Sr O O Sr O O O Sr Sr O O O O Sr Sr", "tags": "011000010001101000101101010110100101011010111000000101110001111011010101222121111121211212211212111121122221112122212222222212112221112211221111111111111111111111111111", "positions_angstrom": [[4.136, 7.156, 6.621], [7.141, 6.073, 17.867], [7.401, 2.471, 11.112], [8.192, 3.64, 8.939], [0.783, 10.255, 6.273], [3.46, 0.611, 9.305], [5.888, 6.121, 8.839], [4.069, 4.947, 12.878], [10.328, 5.417, 8.217], [1.398, 2.364, 6.766], [1.23, 7.497, 6.192], [4.148, 1.755, 13.122], [0.188, 6.067, 12.426], [1.045, 3.868, 6.342], [2.398, 3.048, 10.169], [9.166, 0.664, 9.138], [3.33, 0.616, 7.697], [4.938, 7.411, 9.236], [5.444, 5.694, 13.156], [4.761, 0.127, 7.158], [7.968, 0.147, 12.627], [9.398, 3.793, 15.442], [5.347, 4.935, 7.817], [3.638, 0.929, 14.445], [4.253, 4.158, 8.726], [8.727, 1.156, 15.547], [7.31, 9.97, 7.374], [1.85, 5.736, 9.702], [9.33, 6.376, 11.662], [4.71, 5.647, 6.501], [8.5, 3.484, 10.492], [0.608, 2.029, 8.147], [0.932, 1.259, 5.637], [1.11, 0.808, 10.424], [3.703, 7.352, 8.179], [3.805, 4.918, 11.225], [5.804, 9.42, 7.442], [3.323, 1.168, 11.842], [9.272, 2.393, 14.638], [8.168, 1.87, 6.992], [10.451, 1.56, 9.562], [9.794, 10.191, 6.869], [7.366, 5.844, 19.488], [1.376, 7.306, 18.11], [5.732, 1.482, 12.933], [0.265, 6.257, 5.748], [1.03, 7.616, 7.821], [5.348, 8.243, 6.374], [2.071, 10.156, 7.291], [5.714, 8.797, 8.946], [7.937, 3.423, 7.365], [9.987, 2.775, 10.554], [8.584, 0.428, 7.616], [2.63, 1.436, 10.424], [3.054, 4.568, 9.848], [5.117, 3.906, 16.492], [6.418, 3.913, 7.189], [10.377, 4.962, 6.655], [2.784, 7.264, 5.764], [4.469, 7.557, 10.753], [8.4, 6.378, 16.938], [8.254, 7.196, 12.481], [8.042, 2.688, 13.525], [0.256, 6.779, 8.986], [3.328, 9.732, 14.65], [8.64, 4.925, 11.206], [2.973, 2.084, 7.068], [9.893, 7.237, 10.224], [0.846, 8.879, 5.421], [0.102, 1.971, 13.832], [8.918, 4.305, 6.41], [7.334, 1.588, 12.507], [3.59, 0.369, 25.514], [10.21, 7.367, 24.051], [6.076, 2.117, 23.751], [8.59, 5.611, 21.4], [6.074, 5.616, 23.758], [4.778, 7.436, 21.909], [2.038, 9.267, 19.698], [7.453, 0.343, 21.478], [4.807, 9.117, 19.851], [2.267, 7.483, 21.56], [0.825, 9.115, 23.759], [1.954, 5.332, 20.294], [0.823, 5.618, 23.764], [0.816, 7.35, 20.167], [7.39, 9.003, 19.789], [2.297, 2.118, 25.143], [1.3, 9.288, 17.487], [8.839, 3.866, 25.52], [8.8, 2.122, 23.555], [9.962, 5.734, 19.847], [1.973, 2.402, 20.231], [3.552, 2.124, 23.559], [9.979, 0.265, 21.897], [10.21, 3.867, 24.048], [3.55, 1.916, 21.449], [6.312, 4.785, 17.333], [0.553, 3.904, 20.042], [8.429, 2.155, 21.408], [6.075, 9.116, 23.756], [3.732, 4.72, 16.667], [7.459, 7.315, 21.658], [3.551, 9.115, 23.562], [3.588, 3.866, 25.517], [8.797, 5.616, 23.563], [2.296, 5.616, 25.148], [3.438, 9.197, 21.367], [7.46, 3.952, 21.509], [8.642, 9.109, 21.416], [2.296, 9.115, 25.146], [0.762, 0.416, 20.281], [8.839, 0.37, 25.51], [8.837, 7.367, 25.521], [7.545, 9.115, 25.144], [10.016, 7.392, 21.868], [10.213, 0.367, 24.042], [6.398, 3.866, 25.569], [3.547, 5.616, 23.561], [7.547, 2.118, 25.14], [3.587, 7.366, 25.516], [4.963, 0.368, 24.045], [6.4, 0.369, 25.569], [1.147, 3.865, 25.575], [3.512, 5.784, 21.433], [7.545, 5.616, 25.146], [9.922, 2.068, 20.044], [6.23, 0.341, 19.678], [1.15, 0.368, 25.569], [1.147, 7.369, 25.579], [6.397, 7.367, 25.572], [4.783, 9.082, 14.442], [2.212, 0.333, 21.69], [4.567, 1.605, 19.775], [4.959, 3.866, 24.044], [8.799, 9.113, 23.561], [4.305, 3.866, 21.764], [7.368, 2.064, 19.639], [0.825, 2.119, 23.756], [4.96, 7.365, 24.045], [2.117, 9.267, 13.692], [6.038, 7.495, 20.183], [0.531, 3.704, 18.082], [10.016, 3.946, 21.882], [3.844, 6.934, 17.492], [8.264, 8.875, 17.536], [2.743, 5.616, 13.482], [6.806, 0.212, 17.799], [2.296, 7.4, 11.998], [9.057, 2.093, 17.774], [4.987, 2.533, 17.323], [2.663, 2.346, 17.803], [5.779, 3.793, 19.647], [6.082, 1.044, 15.674], [10.038, 9.087, 19.812], [0.827, 0.623, 18.168], [7.44, 5.025, 14.26], [10.345, 9.014, 16.27], [3.778, 3.317, 13.212], [2.868, 9.576, 16.271], [10.159, 10.036, 13.974], [1.132, 3.84, 12.672], [6.184, 7.392, 17.924], [4.736, 0.297, 21.973], [4.588, 6.039, 19.758], [5.816, 3.534, 15.113], [0.134, 5.575, 16.713], [6.052, 8.183, 12.512]]}, "structure_after_r2SCAN": {"cell_angstrom": [10.5, 10.5, 31.0], "elements": "Si Si O O Si O O Si O Si Si Si O O O O Si Si O O O O Si O O O O O Si O Si O O O O O Si O Si O Si O O O O O O O O O Si O Si Si Si Si O Si O O O O O Si Si O O O O O O Si O Hf O Hf O O O O O O O O O Hf O Hf Hf O O O O O O Hf Hf O Hf Hf O O O O O O Hf Hf O Hf Hf Hf O O Hf O Hf O O Hf O Hf O O Hf Hf O Hf O O O O O O Hf O O O O Hf O Hf O O Sr Sr O O Sr Sr O Sr Sr Sr O O Sr O O O Sr Sr O O O O Sr Sr", "tags": "011000010001101000101101010110100101011010111000000101110001111011010101222121111121211212211212111121122221112122212222222212112221112211221111111111111111111111111111", "positions_angstrom": [[4.136, 7.156, 6.621], [7.346, 5.795, 17.461], [7.402, 2.36, 10.958], [8.192, 3.64, 8.939], [0.783, 10.255, 6.273], [3.46, 0.611, 9.305], [5.888, 6.121, 8.839], [4.153, 4.903, 12.901], [10.328, 5.417, 8.217], [1.398, 2.364, 6.766], [1.23, 7.497, 6.192], [4.218, 1.714, 13.068], [0.32, 5.931, 12.314], [1.045, 3.868, 6.342], [2.405, 3.035, 10.156], [9.166, 0.664, 9.138], [3.33, 0.616, 7.697], [4.938, 7.411, 9.236], [5.562, 5.598, 13.109], [4.761, 0.127, 7.158], [7.864, -0.082, 12.407], [9.881, 3.602, 14.829], [5.347, 4.935, 7.817], [3.749, 0.875, 14.398], [4.253, 4.158, 8.726], [9.011, 0.948, 15.243], [7.31, 9.97, 7.374], [1.867, 5.735, 9.649], [9.425, 6.285, 11.656], [4.71, 5.647, 6.501], [8.51, 3.437, 10.481], [0.608, 2.029, 8.147], [0.932, 1.259, 5.637], [1.116, 0.767, 10.377], [3.703, 7.352, 8.179], [3.734, 4.941, 11.258], [5.804, 9.42, 7.442], [3.293, 1.157, 11.84], [9.525, 2.121, 14.243], [8.168, 1.87, 6.992], [10.458, 1.549, 9.559], [9.794, 10.191, 6.869], [7.667, 5.521, 19.045], [1.725, 6.949, 17.789], [5.753, 1.371, 12.721], [0.265, 6.257, 5.748], [1.03, 7.616, 7.821], [5.348, 8.243, 6.374], [2.071, 10.156, 7.291], [5.714, 8.797, 8.946], [7.937, 3.423, 7.365], [10.009, 2.768, 10.538], [8.584, 0.428, 7.616], [2.62, 1.426, 10.424], [3.041, 4.558, 9.853], [5.309, 3.534, 16.15], [6.418, 3.913, 7.189], [10.377, 4.962, 6.655], [2.784, 7.264, 5.764], [4.516, 7.54, 10.754], [8.575, 5.998, 16.456], [8.433, 7.138, 12.543], [8.192, 2.437, 13.285], [0.256, 6.779, 8.986], [3.534, 9.658, 14.487], [8.625, 4.865, 11.245], [2.973, 2.084, 7.068], [9.879, 7.2, 10.223], [0.846, 8.879, 5.421], [0.265, 1.576, 13.377], [8.918, 4.305, 6.41], [7.346, 1.413, 12.305], [3.965, 0.044, 25.167], [10.585, 7.042, 23.703], [6.451, 1.792, 23.403], [8.951, 5.288, 21.065], [6.449, 5.291, 23.41], [5.145, 7.101, 21.556], [2.369, 8.942, 19.391], [7.836, 0.025, 21.148], [5.155, 8.808, 19.523], [2.637, 7.157, 21.228], [1.2, 8.79, 23.411], [2.279, 4.995, 19.996], [1.198, 5.293, 23.416], [1.175, 6.997, 19.861], [7.722, 8.681, 19.48], [2.672, 1.793, 24.795], [1.588, 8.954, 17.251], [9.214, 3.541, 25.172], [9.174, 1.797, 23.208], [10.295, 5.407, 19.475], [2.324, 2.077, 19.872], [3.927, 1.799, 23.211], [10.36, -0.104, 21.556], [10.585, 3.542, 23.7], [3.914, 1.602, 21.096], [6.358, 4.627, 16.914], [0.888, 3.568, 19.68], [8.768, 1.862, 21.089], [6.45, 8.791, 23.408], [3.845, 4.204, 16.296], [7.818, 6.966, 21.287], [3.926, 8.79, 23.214], [3.963, 3.542, 25.17], [9.172, 5.291, 23.215], [2.671, 5.291, 24.8], [3.796, 8.878, 21.037], [7.798, 3.661, 21.16], [9.009, 8.774, 21.073], [2.671, 8.79, 24.798], [1.132, 0.113, 19.982], [9.214, 0.044, 25.162], [9.212, 7.042, 25.173], [7.92, 8.79, 24.796], [10.382, 7.06, 21.525], [10.588, 0.042, 23.695], [6.772, 3.541, 25.221], [3.922, 5.291, 23.213], [7.922, 1.793, 24.792], [3.962, 7.041, 25.168], [5.338, 0.042, 23.697], [6.775, 0.044, 25.221], [1.522, 3.54, 25.227], [3.865, 5.456, 21.094], [7.92, 5.29, 24.798], [10.275, 1.744, 19.755], [6.588, 0.02, 19.386], [1.525, 0.043, 25.221], [1.522, 7.044, 25.231], [6.772, 7.042, 25.224], [5.021, 9.116, 14.211], [2.589, 0.025, 21.366], [4.924, 1.276, 19.438], [5.334, 3.542, 23.696], [9.174, 8.788, 23.213], [4.669, 3.545, 21.401], [7.713, 1.761, 19.326], [1.2, 1.794, 23.408], [5.335, 7.04, 23.697], [2.328, 9.181, 13.537], [6.364, 7.176, 19.832], [0.802, 3.344, 17.723], [10.367, 3.631, 21.531], [4.122, 6.442, 17.127], [8.607, 8.514, 17.279], [2.882, 5.59, 13.607], [7.222, -0.102, 17.505], [2.43, 7.274, 11.984], [9.405, 1.643, 17.509], [5.338, 2.203, 17.043], [2.948, 1.952, 17.382], [6.108, 3.468, 19.276], [6.38, 0.683, 15.419], [10.378, 8.723, 19.434], [1.097, 0.293, 17.873], [7.622, 4.837, 14.091], [10.65, 8.681, 15.995], [3.845, 3.273, 13.167], [3.145, 9.4, 16.086], [10.339, 9.716, 13.764], [1.242, 3.752, 12.824], [6.46, 7.156, 17.561], [5.113, -0.019, 21.619], [4.903, 5.716, 19.396], [6.031, 3.188, 14.779], [0.392, 5.287, 16.438], [6.28, 8.251, 12.341]]}, "run_times": ["melt and quench of 2 cells with the learned potential PET-MAD, 64 runs (168 atoms): 3,206 to 5,577 s each on 4 vCPUs (AMD EPYC, Intel Xeon).", "r²SCAN relaxation, 128 runs (168 atoms): 98 to 1,326 s each on 16 vCPUs (AMD EPYC, Intel Xeon).", "HSE06 single point, 4 runs (168 atoms): 426 to 1,154 s each on 16 vCPUs (AMD EPYC, Intel Xeon)."]}